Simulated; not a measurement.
{"pair": "Ti–Lu", "atomic_numbers": [22, 71], "series": ["Short-range repulsion between Ti and another atom", "Short-range repulsion between Lu and another atom"], "about": "The energy of two neutral atoms as they're pushed together, over that of the separate atoms in the same method. It sets how an ion scatters and slows in plasma etching, sputtering and implantation. Each value is that of the lowest electronic state found with the nuclei at rest. A real collision can be too fast to stay in that state, and can eject electrons, and in a solid the neighbours change the last few eV.", "method": "All-electron calculations in PySCF, spin-unrestricted, with scalar relativity (spin-free X2C), Gaussian nuclei, density fitting and no spin–orbit coupling. The basis is Dyall's uncontracted all-electron triple-zeta one, to which we added even-tempered diffuse functions, and d and f functions in its gaps. It has no counterpoise correction. Of the functionals, r²SCAN is the main one, and only ωB97M-V has a term for dispersion.", "search": "At each distance r²SCAN searched the spins and the numbers of filled σ, π, δ and φ orbitals, in the like double-zeta basis, with real orbitals and the symmetry C2v. It moved one electron at a time, tried the neighbouring distances' configurations and orbitals, and tried opposite spins on the two atoms. The other methods ranked up to twelve of its configurations within 2 eV of its lowest, in that basis. Its own lowest few and each of theirs were then run in the triple-zeta basis, where each method gives its lowest. They all start from r²SCAN's orbitals, so they can miss a state that it puts higher or lacks, as where Hartree–Fock would part the two spins further, or slide into another of the same symmetry. No solution's stability was tested, so one may be a saddle point, and too high. For each free atom, up to eight within 2 eV were run in every method. A d-block atom was also run from every high-spin filling of its s and d orbitals, and of their hybrids. Under about 100 eV, Hartree–Fock then made a like search of its own for the pair, and gives the lower of its two results. MP2 and CCSD(T) weren't run on that search's states.", "correlated_methods": "CCSD(T) is unrestricted MP2 in the triple-zeta basis, plus the difference between CCSD(T) and MP2 in the double-zeta one, without its highest empty orbitals. For the pair it's the lowest over the configurations that are lowest in r²SCAN, ωB97M-V or MP2. A run with an amplitude over 0.6 has broken down, and isn't counted, for the pair or for an atom. CCSD(T) also needs the same Hartree–Fock determinant in both bases. So under 100 eV it isn't given where a jump in the difference between their MP2 correlation energies suggests otherwise, as at about 0.2% of points. MP2 and CCSD(T) correlate the outer 33 of the 93 electrons, and are given only at distances where a gap still lies between those and the rest. In MP2 tests of four heavy pairs that freeze shallow shells, that raised the repulsion by up to 4% at 20 to 110 eV, and by up to 16% at a few eV.", "formulas": "ZBL, Kr–C and Molière aren't calculations of this pair. They're the general screened Coulomb formulas that simulators of sputtering and implantation use, with the last two on Firsov's screening length, as in SDTrimSP's manual (Mutzke et al., report IPP 2019-02).", "numerical_checks": "A sample of 89 pairs was searched again, about twice as widely. Atoms with open d shells are the hardest to search, and there is one such atom in 39 of those pairs, and two in 14. Of the sample's 1845 distances, the second search was over 0.05 eV lower at 5 (at worst by 0.08 eV, for Mg–La at 2.2 Å, or 4% of its energy of 2.11 eV), and the first at 4 (at worst by 0.12 eV, for Br–Zr at 2 Å, or 7.1% of its energy of -1.67 eV). At 24 test geometries of 12 pairs, a much finer grid, exact integrals on the same density, and dropping fewer nearly dependent functions each moved r²SCAN's repulsion by at most 0.004 eV, and at most 0.7%.", "lab_check": "This sort of pair hasn't been checked against measurements, which we have only for pairs of noble gases. Pairs of noble gases missed our check against 26 curves of 14 pairs, which were fitted to the scattering of fast beams between 1954 and 1974, and mostly come from one review (Leonas, Sov. Phys. Usp. 15, 266 (1973)). At the middles of those curves, from 0.4 to 78 eV, r²SCAN's closest approach is off by a mean 5.4% (the mark was 5%, the signed mean is +3.7% and the worst 13%), CCSD(T)'s by 5.4% and the ZBL formula's by 9.7%. In its changes between pairs, of a mean 0.61 Å, r²SCAN is off by 21% (the mark was a third), with the right sign in 219 of the 222 over 0.1 Å.", "doubts": ["CCSD(T) puts the free Ti atom's configuration that is lowest in r²SCAN 1.0 eV over another. So the two methods' curves end in unlike atoms, and r²SCAN's last few eV are less sure, as are the formulas' errors against them.", "Some of these results are doubtful; see the notes after them."], "free_atoms_in_r²SCAN": {"Ti": {"spin": 4, "highest_filled_level_eV": -2.77, "spin_in_other_methods": {"PBE0": 2, "ωB97M-V": 2, "Hartree–Fock": 2, "MP2": 2, "CCSD(T)": 2}}, "Lu": {"spin": 1, "highest_filled_level_eV": -2.62}}, "energies_eV": [{"distance_Å": 0.3, "r²SCAN": 8797.5, "LDA": 8780.6, "PBE0": 8793.0, "ωB97M-V": 8798.0, "Hartree–Fock": 8795.6, "ZBL": 9639.0, "Kr–C": 9024.2, "Molière": 9589.5}, {"distance_Å": 0.35, "r²SCAN": 5852.9, "LDA": 5839.0, "PBE0": 5849.7, "ωB97M-V": 5853.9, "Hartree–Fock": 5852.0, "ZBL": 6462.9, "Kr–C": 6033.4, "Molière": 6708.3}, {"distance_Å": 0.4, "r²SCAN": 3990.3, "LDA": 3978.5, "PBE0": 3987.6, "ωB97M-V": 3991.3, "Hartree–Fock": 3989.5, "ZBL": 4484.8, "Kr–C": 4165.3, "Molière": 4839.1}, {"distance_Å": 0.45, "r²SCAN": 2767.7, "LDA": 2758.1, "PBE0": 2765.8, "ωB97M-V": 2768.7, "Hartree–Fock": 2767.0, "ZBL": 3198.8, "Kr–C": 2951.1, "Molière": 3567.9}, {"distance_Å": 0.5, "r²SCAN": 1967.8, "LDA": 1959.7, "PBE0": 1966.7, "ωB97M-V": 1969.0, "Hartree–Fock": 1968.4, "ZBL": 2333.2, "Kr–C": 2136.2, "Molière": 2673.2}, {"distance_Å": 0.6, "r²SCAN": 1066.3, "LDA": 1060.0, "PBE0": 1066.1, "ωB97M-V": 1068.0, "Hartree–Fock": 1070.1, "ZBL": 1307.9, "Kr–C": 1178.6, "Molière": 1552.6}, {"distance_Å": 0.7, "r²SCAN": 609.3, "LDA": 604.0, "PBE0": 609.6, "ωB97M-V": 611.3, "Hartree–Fock": 615.6, "ZBL": 772.7, "Kr–C": 685.6, "Molière": 930.5}, {"distance_Å": 0.8, "r²SCAN": 353.3, "LDA": 348.9, "PBE0": 354.3, "ωB97M-V": 356.1, "Hartree–Fock": 362.3, "ZBL": 474.6, "Kr–C": 414.6, "Molière": 569.9}, {"distance_Å": 0.9, "r²SCAN": 208.8, "LDA": 204.9, "PBE0": 210.2, "ωB97M-V": 211.6, "Hartree–Fock": 219.3, "ZBL": 300.6, "Kr–C": 258.0, "Molière": 354.7}, {"distance_Å": 1.0, "r²SCAN": 126.9, "LDA": 123.5, "PBE0": 128.3, "ωB97M-V": 129.5, "Hartree–Fock": 137.2, "ZBL": 195.2, "Kr–C": 164.0, "Molière": 223.6}, {"distance_Å": 1.1, "r²SCAN": 78.73, "LDA": 75.89, "PBE0": 80.11, "ωB97M-V": 81.26, "Hartree–Fock": 88.6, "MP2": 76.38, "CCSD(T)": 81.24, "ZBL": 129.6, "Kr–C": 105.9, "Molière": 142.3}, {"distance_Å": 1.2, "r²SCAN": 49.57, "LDA": 46.92, "PBE0": 50.86, "ωB97M-V": 51.95, "Hartree–Fock": 58.69, "MP2": 47.54, "CCSD(T)": 51.95, "ZBL": 87.74, "Kr–C": 69.24, "Molière": 91.39}, {"distance_Å": 1.3, "r²SCAN": 31.32, "LDA": 28.54, "PBE0": 32.26, "ωB97M-V": 33.17, "Hartree–Fock": 39.32, "MP2": 29.47, "CCSD(T)": 33.32, "ZBL": 60.45, "Kr–C": 45.72, "Molière": 59.08}, {"distance_Å": 1.4, "r²SCAN": 19.44, "LDA": 16.81, "PBE0": 20.26, "ωB97M-V": 21.15, "Hartree–Fock": 26.66, "MP2": 17.95, "CCSD(T)": 21.24, "ZBL": 42.33, "Kr–C": 30.42, "Molière": 38.42}, {"distance_Å": 1.5, "r²SCAN": 11.89, "LDA": 9.37, "PBE0": 12.55, "ωB97M-V": 13.31, "Hartree–Fock": 18.31, "MP2": 10.59, "CCSD(T)": 13.36, "ZBL": 30.08, "Kr–C": 20.36, "Molière": 25.12}, {"distance_Å": 1.6, "r²SCAN": 6.924, "LDA": 4.596, "PBE0": 7.5, "ωB97M-V": 8.229, "Hartree–Fock": 12.85, "MP2": 5.913, "CCSD(T)": 8.194, "ZBL": 21.66, "Kr–C": 13.7, "Molière": 16.49}, {"distance_Å": 1.8, "r²SCAN": 2.001, "LDA": 0.052, "PBE0": 2.486, "ωB97M-V": 3.165, "Hartree–Fock": 6.618, "MP2": 1.726, "CCSD(T)": 3.013, "ZBL": 11.64, "Kr–C": 6.286, "Molière": 7.191}, {"distance_Å": 2.0, "r²SCAN": 0.018, "LDA": -1.649, "PBE0": 0.51, "ωB97M-V": 1.214, "Hartree–Fock": 3.502, "MP2": 0.427, "CCSD(T)": 1.016, "ZBL": 6.508, "Kr–C": 2.922, "Molière": 3.174}, {"distance_Å": 2.2, "r²SCAN": -0.976, "LDA": -2.257, "PBE0": -0.671, "ωB97M-V": 0.064, "Hartree–Fock": 1.679, "MP2": -1.089, "CCSD(T)": 0.015, "ZBL": 3.752, "Kr–C": 1.373, "Molière": 1.416}], "closest_approach": {"about": "The turning point of a head-on collision with that energy in the centre-of-mass frame, by interpolating each method's energies.", "values": [{"energy_eV": 1, "distance_Å": {"r²SCAN": 1.882, "LDA": 1.738, "PBE0": 1.939, "ωB97M-V": 2.025, "MP2": 1.905, "CCSD(T)": 2.002, "ZBL": 2.715, "Kr–C": 2.285, "Molière": 2.287}, "formulas'_errors_in_%_of_r²SCAN's_distance": {"ZBL": 44.3, "Kr–C": 21.4, "Molière": 21.5}, "of_the_methods_but_Hartree–Fock": {"spread_in_%_of_r²SCAN's_distance": 15.2, "against_ZBL": "all stop the atoms closer together"}}, {"energy_eV": 3, "distance_Å": {"r²SCAN": 1.741, "LDA": 1.65, "PBE0": 1.768, "ωB97M-V": 1.812, "Hartree–Fock": 2.045, "MP2": 1.711, "CCSD(T)": 1.801, "ZBL": 2.284, "Kr–C": 1.993, "Molière": 2.014}, "formulas'_errors_in_%_of_r²SCAN's_distance": {"ZBL": 31.2, "Kr–C": 14.5, "Molière": 15.7}, "of_the_methods_but_Hartree–Fock": {"spread_in_%_of_r²SCAN's_distance": 9.3, "against_ZBL": "all stop the atoms closer together"}}, {"energy_eV": 10, "distance_Å": {"r²SCAN": 1.533, "LDA": 1.49, "PBE0": 1.545, "ωB97M-V": 1.56, "Hartree–Fock": 1.674, "MP2": 1.51, "CCSD(T)": 1.56, "ZBL": 1.851, "Kr–C": 1.68, "Molière": 1.72}, "formulas'_errors_in_%_of_r²SCAN's_distance": {"ZBL": 20.8, "Kr–C": 9.6, "Molière": 12.2}, "of_the_methods_but_Hartree–Fock": {"spread_in_%_of_r²SCAN's_distance": 4.6, "against_ZBL": "all stop the atoms closer together"}}, {"energy_eV": 30, "distance_Å": {"r²SCAN": 1.309, "LDA": 1.29, "PBE0": 1.316, "ωB97M-V": 1.322, "Hartree–Fock": 1.369, "MP2": 1.296, "CCSD(T)": 1.324, "ZBL": 1.501, "Kr–C": 1.403, "Molière": 1.458}, "formulas'_errors_in_%_of_r²SCAN's_distance": {"ZBL": 14.6, "Kr–C": 7.2, "Molière": 11.4}, "of_the_methods_but_Hartree–Fock": {"spread_in_%_of_r²SCAN's_distance": 2.5, "against_ZBL": "all stop the atoms closer together"}}, {"energy_eV": 100, "distance_Å": {"r²SCAN": 1.049, "LDA": 1.043, "PBE0": 1.052, "ωB97M-V": 1.055, "Hartree–Fock": 1.072, "ZBL": 1.166, "Kr–C": 1.113, "Molière": 1.18}, "formulas'_errors_in_%_of_r²SCAN's_distance": {"ZBL": 11.1, "Kr–C": 6.1, "Molière": 12.4}, "of_the_methods_but_Hartree–Fock": {"spread_in_%_of_r²SCAN's_distance": 1.1, "against_ZBL": "all stop the atoms closer together"}}, {"energy_eV": 300, "distance_Å": {"r²SCAN": 0.831, "LDA": 0.828, "PBE0": 0.831, "ωB97M-V": 0.832, "Hartree–Fock": 0.837, "ZBL": 0.9, "Kr–C": 0.868, "Molière": 0.936}, "formulas'_errors_in_%_of_r²SCAN's_distance": {"ZBL": 8.4, "Kr–C": 4.4, "Molière": 12.7}, "of_the_methods_but_Hartree–Fock": {"spread_in_%_of_r²SCAN's_distance": 0.5, "against_ZBL": "all stop the atoms closer together"}}, {"energy_eV": 1000, "distance_Å": {"r²SCAN": 0.611, "LDA": 0.61, "PBE0": 0.611, "ωB97M-V": 0.611, "Hartree–Fock": 0.612, "ZBL": 0.65, "Kr–C": 0.629, "Molière": 0.686}, "formulas'_errors_in_%_of_r²SCAN's_distance": {"ZBL": 6.4, "Kr–C": 3.0, "Molière": 12.2}, "of_the_methods_but_Hartree–Fock": {"spread_in_%_of_r²SCAN's_distance": 0.2, "against_ZBL": "all stop the atoms closer together"}}, {"energy_eV": 3000, "distance_Å": {"r²SCAN": 0.4387, "LDA": 0.4382, "PBE0": 0.4386, "ωB97M-V": 0.4387, "Hartree–Fock": 0.4387, "ZBL": 0.4599, "Kr–C": 0.4475, "Molière": 0.4797}, "formulas'_errors_in_%_of_r²SCAN's_distance": {"ZBL": 4.8, "Kr–C": 2.0, "Molière": 9.4}, "of_the_methods_but_Hartree–Fock": {"spread_in_%_of_r²SCAN's_distance": 0.1, "against_ZBL": "all stop the atoms closer together"}}]}, "momentum_transfer_cross_section": {"about": "The classical scattering integral of 1 − cos θ over the impact area, at that energy in the centre-of-mass frame, by our own quadrature. A calculated curve counts only where it's positive, so the pair's attraction is left out. The nuclear stopping is the energy that the moving atom loses to one at rest, integrated over the impact area, and so is that area times half its loss in a head-on collision. It's for the elements' mean masses, and leaves out electronic stopping.", "values": [{"energy_eV": 100, "area_Å²": {"r²SCAN": 3.99, "LDA": 3.94, "PBE0": 4.01, "ωB97M-V": 4.03, "ZBL": 4.97, "Kr–C": 4.49, "Molière": 4.97}, "formulas'_errors_in_%_of_r²SCAN's_area": {"ZBL": 24.6, "Kr–C": 12.6, "Molière": 24.6}, "nuclear_stopping": {"Ti on Lu": {"energy_in_the_laboratory_eV": 127, "eV_Å²": {"r²SCAN": 171.0, "ZBL": 213.0}}, "Lu on Ti": {"energy_in_the_laboratory_eV": 466, "eV_Å²": {"r²SCAN": 626.0, "ZBL": 780.0}}}}, {"energy_eV": 300, "area_Å²": {"r²SCAN": 2.54, "LDA": 2.53, "PBE0": 2.55, "ωB97M-V": 2.56, "ZBL": 3.03, "Kr–C": 2.81, "Molière": 3.23}, "formulas'_errors_in_%_of_r²SCAN's_area": {"ZBL": 19.3, "Kr–C": 10.4, "Molière": 26.8}, "nuclear_stopping": {"Ti on Lu": {"energy_in_the_laboratory_eV": 382, "eV_Å²": {"r²SCAN": 328.0, "ZBL": 391.0}}, "Lu on Ti": {"energy_in_the_laboratory_eV": 1397, "eV_Å²": {"r²SCAN": 1200.0, "ZBL": 1430.0}}}}, {"energy_eV": 1000, "area_Å²": {"r²SCAN": 1.44, "LDA": 1.43, "PBE0": 1.44, "ωB97M-V": 1.44, "ZBL": 1.64, "Kr–C": 1.54, "Molière": 1.82}, "formulas'_errors_in_%_of_r²SCAN's_area": {"ZBL": 14.0, "Kr–C": 6.7, "Molière": 26.3}, "nuclear_stopping": {"Ti on Lu": {"energy_in_the_laboratory_eV": 1274, "eV_Å²": {"r²SCAN": 618.0, "ZBL": 705.0}}, "Lu on Ti": {"energy_in_the_laboratory_eV": 4655, "eV_Å²": {"r²SCAN": 2260.0, "ZBL": 2580.0}}}}, {"energy_eV": 3000, "area_Å²": {"r²SCAN": 0.769, "LDA": 0.767, "PBE0": 0.769, "ωB97M-V": 0.769, "ZBL": 0.857, "Kr–C": 0.809, "Molière": 0.95}, "formulas'_errors_in_%_of_r²SCAN's_area": {"ZBL": 11.4, "Kr–C": 5.1, "Molière": 23.5}, "nuclear_stopping": {"Ti on Lu": {"energy_in_the_laboratory_eV": 3821, "eV_Å²": {"r²SCAN": 991.0, "ZBL": 1100.0}}, "Lu on Ti": {"energy_in_the_laboratory_eV": 13966, "eV_Å²": {"r²SCAN": 3620.0, "ZBL": 4040.0}}}}]}, "electronic_states": {"about": "In r²SCAN. The screening is the energy as a share of the bare nuclei's repulsion. The spin is the excess of electrons with one spin over those with the other, or 2S. Where S² is well over S(S + 1), the determinant mixes several spin states, and its spin needn't be the true ground state's. Other methods' spins are given where their lowest configuration's differs. A dipole is positive if the second atom's end is. The next configuration's energy is over the lowest's, and is given only where one that was run lies within 1 eV. It has to differ in its numbers of σ, π, δ or φ electrons, or of doubly filled orbitals.", "values": [{"distance_Å": 0.3, "screening": 0.117, "electrons": "33 σ, 40 π, 16 δ, 4 φ", "spin": 1, "S²": 0.75, "highest_filled_level_eV": -5.4, "dipole_D": 2.01, "starts_tried": 9}, {"distance_Å": 0.35, "screening": 0.0911, "electrons": "34 σ, 39 π, 16 δ, 4 φ", "spin": 1, "S²": 0.89, "highest_filled_level_eV": -5.34, "dipole_D": 0.32, "next_configuration_eV": 0.61, "starts_tried": 12}, {"distance_Å": 0.4, "screening": 0.071, "electrons": "34 σ, 39 π, 16 δ, 4 φ", "spin": 1, "S²": 0.8, "highest_filled_level_eV": -4.94, "dipole_D": 1.33, "next_configuration_eV": 0.61, "starts_tried": 11}, {"distance_Å": 0.45, "screening": 0.0554, "electrons": "34 σ, 39 π, 16 δ, 4 φ", "spin": 1, "S²": 0.77, "highest_filled_level_eV": -4.91, "dipole_D": 1.15, "next_configuration_eV": 0.76, "starts_tried": 11}, {"distance_Å": 0.5, "screening": 0.0437, "electrons": "34 σ, 39 π, 16 δ, 4 φ", "spin": 1, "S²": 0.76, "highest_filled_level_eV": -4.88, "dipole_D": 0.94, "next_configuration_eV": 0.87, "starts_tried": 11}, {"distance_Å": 0.6, "screening": 0.0284, "electrons": "34 σ, 39 π, 16 δ, 4 φ", "spin": 1, "S²": 0.76, "highest_filled_level_eV": -4.66, "dipole_D": 0.63, "next_configuration_eV": 0.81, "starts_tried": 11}, {"distance_Å": 0.7, "screening": 0.019, "electrons": "34 σ, 39 π, 16 δ, 4 φ", "spin": 1, "S²": 0.76, "highest_filled_level_eV": -4.38, "dipole_D": 0.21, "next_configuration_eV": 0.27, "starts_tried": 13}, {"distance_Å": 0.8, "screening": 0.0126, "electrons": "35 σ, 38 π, 16 δ, 4 φ", "spin": 3, "S²": 3.75, "highest_filled_level_eV": -4.9, "dipole_D": -1.15, "starts_tried": 14}, {"distance_Å": 0.9, "screening": 0.00836, "electrons": "36 σ, 37 π, 16 δ, 4 φ", "spin": 1, "S²": 0.76, "highest_filled_level_eV": -4.04, "dipole_D": -0.58, "spin_in_other_methods": {"Hartree–Fock": 3}, "next_configuration_eV": 0.99, "starts_tried": 15}, {"distance_Å": 1.0, "screening": 0.00564, "electrons": "36 σ, 37 π, 16 δ, 4 φ", "spin": 1, "S²": 0.76, "highest_filled_level_eV": -3.81, "dipole_D": -0.15, "spin_in_other_methods": {"Hartree–Fock": 3}, "next_configuration_eV": 0.2, "starts_tried": 17}, {"distance_Å": 1.1, "screening": 0.00385, "electrons": "36 σ, 38 π, 15 δ, 4 φ", "spin": 3, "S²": 3.76, "highest_filled_level_eV": -3.59, "dipole_D": -0.32, "next_configuration_eV": 0.77, "starts_tried": 17}, {"distance_Å": 1.2, "screening": 0.00264, "electrons": "36 σ, 38 π, 15 δ, 4 φ", "spin": 3, "S²": 3.76, "highest_filled_level_eV": -2.86, "dipole_D": -0.25, "spin_in_other_methods": {"Hartree–Fock": 5}, "next_configuration_eV": 0.41, "starts_tried": 21}, {"distance_Å": 1.3, "screening": 0.00181, "electrons": "36 σ, 39 π, 14 δ, 4 φ", "spin": 3, "S²": 3.77, "highest_filled_level_eV": -2.61, "dipole_D": -0.63, "spin_in_other_methods": {"Hartree–Fock": 5}, "next_configuration_eV": 0.04, "starts_tried": 19}, {"distance_Å": 1.4, "screening": 0.00121, "electrons": "36 σ, 39 π, 14 δ, 4 φ", "spin": 3, "S²": 3.78, "highest_filled_level_eV": -2.52, "dipole_D": -0.56, "spin_in_other_methods": {"Hartree–Fock": 5}, "next_configuration_eV": 0.3, "starts_tried": 20}, {"distance_Å": 1.5, "screening": 0.000793, "electrons": "36 σ, 40 π, 13 δ, 4 φ", "spin": 1, "S²": 0.77, "highest_filled_level_eV": -2.59, "dipole_D": -0.76, "spin_in_other_methods": {"Hartree–Fock": 5}, "next_configuration_eV": 0.0, "starts_tried": 20}, {"distance_Å": 1.6, "screening": 0.000493, "electrons": "36 σ, 40 π, 13 δ, 4 φ", "spin": 1, "S²": 0.77, "highest_filled_level_eV": -2.57, "dipole_D": -0.58, "spin_in_other_methods": {"Hartree–Fock": 5}, "next_configuration_eV": 0.11, "starts_tried": 24}, {"distance_Å": 1.8, "screening": 0.00016, "electrons": "37 σ, 38 π, 14 δ, 4 φ", "spin": 5, "S²": 8.79, "highest_filled_level_eV": -3.19, "dipole_D": -1.37, "spin_in_other_methods": {"LDA": 1, "PBE0": 1, "ωB97M-V": 1, "MP2": 1, "CCSD(T)": 1}, "next_configuration_eV": 0.04, "starts_tried": 25}, {"distance_Å": 2.0, "screening": 1.58e-06, "electrons": "37 σ, 38 π, 14 δ, 4 φ", "spin": 5, "S²": 8.89, "highest_filled_level_eV": -2.85, "dipole_D": -1.46, "spin_in_other_methods": {"LDA": 1, "PBE0": 1, "ωB97M-V": 1, "MP2": 1, "CCSD(T)": 1}, "next_configuration_eV": 0.05, "starts_tried": 20}, {"distance_Å": 2.2, "screening": -9.55e-05, "electrons": "38 σ, 38 π, 13 δ, 4 φ", "spin": 5, "S²": 8.82, "highest_filled_level_eV": -3.33, "dipole_D": 0.04, "spin_in_other_methods": {"MP2": 1}, "next_configuration_eV": 0.32, "starts_tried": 22}]}, "convergence_with_the_basis": [{"distance_Å": 0.45, "r²SCAN_eV": {"double_zeta": 2801.4, "triple_zeta": 2767.7, "quadruple_zeta": 2764.8}, "triple_over_quadruple_in_%": 0.1}, {"distance_Å": 0.8, "r²SCAN_eV": {"double_zeta": 362.3, "triple_zeta": 353.3, "quadruple_zeta": 352.2}, "triple_over_quadruple_in_%": 0.3}, {"distance_Å": 1.3, "r²SCAN_eV": {"double_zeta": 31.63, "triple_zeta": 31.32, "quadruple_zeta": 31.13}, "triple_over_quadruple_in_%": 0.6}, {"distance_Å": 1.8, "r²SCAN_eV": {"double_zeta": 1.926, "triple_zeta": 2.001, "quadruple_zeta": 2.007}, "triple_over_quadruple_in_%": -0.3}], "against_VASP": {"about": "How close VASP's PAW files can come. These are other runs than those above: r²SCAN without spin and with Fermi smearing of 0.3 eV, for the pair and its atoms, so that both codes treat spin and occupations alike. The values are free energies. VASP had its PBE-made files, a cubic box of 11 Å and the stated cutoff. Its error is against PySCF with all electrons, and includes those of its frozen cores, its overlapping spheres, its cutoff and its box, and that of PySCF's basis. The box's reached 3.5% in tests with Cs, at 3 eV. VASP's error is given as a percentage only where the all-electron repulsion is over 3 eV. A null is a run that didn't converge or finish, as VASP's may not where its spheres overlap far.", "values": [{"distance_Å": 1.0, "all_electrons_eV": 125.8, "VASP_eV": {"Ti and Lu_3 at 400 eV": 71.95, "Ti_pv and Lu at 400 eV": 216.4, "Ti_sv_GW and Lu at 900 eV": 206.5}, "error_in_%": {"Ti and Lu_3 at 400 eV": -42.8, "Ti_pv and Lu at 400 eV": 72.0, "Ti_sv_GW and Lu at 900 eV": 64.2}}, {"distance_Å": 1.1, "all_electrons_eV": 78.03, "VASP_eV": {"Ti and Lu_3 at 400 eV": 49.7, "Ti_pv and Lu at 400 eV": 135.6, "Ti_sv_GW and Lu at 900 eV": 130.7}, "error_in_%": {"Ti and Lu_3 at 400 eV": -36.3, "Ti_pv and Lu at 400 eV": 73.8, "Ti_sv_GW and Lu at 900 eV": 67.5}}, {"distance_Å": 1.2, "all_electrons_eV": 48.85, "VASP_eV": {"Ti and Lu_3 at 400 eV": 34.67, "Ti_pv and Lu at 400 eV": 85.13, "Ti_sv_GW and Lu at 900 eV": 80.36}, "error_in_%": {"Ti and Lu_3 at 400 eV": -29.0, "Ti_pv and Lu at 400 eV": 74.3, "Ti_sv_GW and Lu at 900 eV": 64.5}}, {"distance_Å": 1.3, "all_electrons_eV": 30.35, "VASP_eV": {"Ti and Lu_3 at 400 eV": 24.05, "Ti_pv and Lu at 400 eV": 51.43, "Ti_sv_GW and Lu at 900 eV": 47.33}, "error_in_%": {"Ti and Lu_3 at 400 eV": -20.8, "Ti_pv and Lu at 400 eV": 69.4, "Ti_sv_GW and Lu at 900 eV": 55.9}}, {"distance_Å": 1.4, "all_electrons_eV": 18.42, "VASP_eV": {"Ti and Lu_3 at 400 eV": 16.14, "Ti_pv and Lu at 400 eV": 29.74, "Ti_sv_GW and Lu at 900 eV": 26.7}, "error_in_%": {"Ti and Lu_3 at 400 eV": -12.4, "Ti_pv and Lu at 400 eV": 61.5, "Ti_sv_GW and Lu at 900 eV": 45.0}}, {"distance_Å": 1.5, "all_electrons_eV": 10.7, "VASP_eV": {"Ti and Lu_3 at 400 eV": 10.23, "Ti_pv and Lu at 400 eV": 16.49, "Ti_sv_GW and Lu at 900 eV": 14.53}, "error_in_%": {"Ti and Lu_3 at 400 eV": -4.4, "Ti_pv and Lu at 400 eV": 54.1, "Ti_sv_GW and Lu at 900 eV": 35.8}}, {"distance_Å": 1.6, "all_electrons_eV": 5.773, "VASP_eV": {"Ti and Lu_3 at 400 eV": 5.959, "Ti_pv and Lu at 400 eV": 8.674, "Ti_sv_GW and Lu at 900 eV": 7.574}, "error_in_%": {"Ti and Lu_3 at 400 eV": 3.2, "Ti_pv and Lu at 400 eV": 50.2, "Ti_sv_GW and Lu at 900 eV": 31.2}}, {"distance_Å": 1.8, "all_electrons_eV": 0.816, "VASP_eV": {"Ti and Lu_3 at 400 eV": 1.051, "Ti_pv and Lu at 400 eV": 1.625, "Ti_sv_GW and Lu at 900 eV": 1.285}}, {"distance_Å": 2.0, "all_electrons_eV": -0.98, "VASP_eV": {"Ti and Lu_3 at 400 eV": -0.954, "Ti_pv and Lu at 400 eV": -0.701, "Ti_sv_GW and Lu at 900 eV": -0.838}}, {"distance_Å": 2.2, "all_electrons_eV": -1.621, "VASP_eV": {"Ti and Lu_3 at 400 eV": -1.67, "Ti_pv and Lu at 400 eV": -1.496, "Ti_sv_GW and Lu at 900 eV": -1.557}}]}, "notes_on_the_results": {"doubts": ["At 2 Å a coupled-cluster amplitude is over 0.25, so one determinant describes the pair poorly, and MP2 and CCSD(T) are less sure there.", "At 1.3, 1.4, 1.5, 1.6 Å MP2 is over 1.5 eV and over 10% from CCSD(T), so its second order isn't enough there."]}, "run_times": ["a free atom's levels in PySCF, in r²SCAN and then Hartree–Fock, to choose its frozen core, 2 runs (1 atoms): 5 to 18 s each on 16 vCPUs (AMD EPYC).", "all-electron runs of a free atom in PySCF: a search of its configurations in r²SCAN, and then LDA, PBE0, ωB97M-V, Hartree–Fock, MP2 and CCSD(T), 2 runs (1 atoms): 98 to 147 s each on 16 vCPUs (AMD EPYC).", "all-electron runs of the pair at each distance in PySCF: a search of its configurations in r²SCAN, and then LDA, PBE0, ωB97M-V, Hartree–Fock, MP2 and CCSD(T) (2 atoms): 15,123 s on 32 vCPUs (Intel Xeon).", "a search of the pair's configurations, in all-electron Hartree–Fock in PySCF (2 atoms): 8,845 s on 16 vCPUs (AMD EPYC).", "all-electron runs of a free atom in PySCF, from each high-spin filling of its s and d orbitals: r²SCAN, LDA, PBE0, ωB97M-V, Hartree–Fock, MP2 and CCSD(T), 2 runs (1 atoms): 86 to 289 s each on 16 vCPUs (AMD EPYC, Intel Xeon).", "all-electron r²SCAN single points without spin in PySCF, of the pair and its atoms (2 atoms): 570 s on 16 vCPUs (Intel Xeon)."]}